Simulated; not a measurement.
{"series": "Crystals of M(hmds)2(C7H13N)H (hmds is C[Si](C)(C)[N-][Si](C)(C)C; C7H13N is C1CN2CCC1CC2)", "what_changes": "the metal M, or the crystal's form", "about": "These values are gathered from the members' own records, and the series may have further members that aren't given here. A pair of members is compared in the methods that have both. The methods disagree on it if two put it in opposite orders, each by more than any stated margin, and it's otherwise too close to tell if one is within that margin. Signs are counted likewise. A percentage is null where the mean size is within the margin. Agreement between methods doesn't show that they're right.", "quantities": [{"quantity": "the static energy of sublimation, in kJ/mol", "methods_and_checks": ["Plane-wave PAW DFT in VASP 6.6.1, at 520 eV, without spin–orbit coupling. rev-vdW-DF2 relaxed the crystal, with its cell and in its starting symmetry unless a mode at Γ proved clearly unstable, and the free molecule. r²SCAN-D4, r²SCAN+rVV10 and, in all but the dearest crystals, PBE0-D4 are single points on those structures. The compound is taken to stay this crystal and to evaporate whole: melting, other crystal forms, the loss of a ligand and decomposition weren't calculated, so a value doesn't show that it can be sublimed. In a check against measurements, rev-vdW-DF2 met our marks for enthalpies and temperatures, but missed our mark for changes between like compounds. They're mostly halides, carbonyls, cyclopentadienyls and β-diketonates, with no amide or alkoxide. Some vibrations, single points and gases' shapes were redone after its first scores. On 69 measured crystals the enthalpy's mean error was 13% in rev-vdW-DF2, 13% in r²SCAN-D4, 19% in r²SCAN+rVV10 and 11% in PBE0-D4, with biases of +8%, +3%, +17% and +3%. Part of that is the measurements', as two of one compound differ by 13% on average, in the 39 that have several. In rev-vdW-DF2 the change between 92 like pairs was off by 14 kJ/mol (81% of its mean size), with the right sign in 40 of the 53 changes of 10 kJ/mol or more. On 29, the kelvins at which a measured pressure is reached were off by 8%, 12%, 8% and 12%, in that order of methods, and the pressures by a mean 1.0, 1.6, 1.0 and 1.7 powers of ten. For the 16 metal-organics, hypothetical packings included, log10 of the calculated pressure over the measured one averaged +1.2, +1.9, +0.1 and +2.4, and 9 M(acac)3's entropies of sublimation were 12 to 20% too high, which r²SCAN+rVV10's high enthalpies offset. Hypothetical packings were off by 24% in 25 enthalpies and 15% in 6 temperatures, in rev-vdW-DF2. The worst temperature, ZrBr4's, was off by -44%."], "members": [{"member": "Al(hmds)2(C7H13N)H in P-1, hypothetical, packed as its analogue in COD 4320868", "rev-vdW-DF2": 149.1, "r²SCAN-D4": 129.5, "r²SCAN+rVV10": 146.7, "PBE0-D4": 125.9}, {"member": "Ga(hmds)2(C7H13N)H in P-1, COD 4320868", "rev-vdW-DF2": 148.4, "r²SCAN-D4": 130.8, "r²SCAN+rVV10": 146.9, "PBE0-D4": 127.9}], "agreement": {"margin": 2.0, "all methods": {"on_each_member's_sign": {"agree": 2, "disagree": 0}, "on_each_pair's_order": {"agree": 0, "disagree": 0, "too_close_to_tell": 1}}, "r²SCAN-D4 against rev-vdW-DF2": {"on_each_member's_sign": {"agree": 2, "disagree": 0}, "on_each_pair's_order": {"agree": 0, "disagree": 0, "too_close_to_tell": 1}, "mean_difference": -18.6, "mean_absolute_difference_as_percent_of_the_mean_size": 12.5, "mean_absolute_difference_in_changes_between_members_as_percent_of_their_mean_size": null}, "r²SCAN+rVV10 against rev-vdW-DF2": {"on_each_member's_sign": {"agree": 2, "disagree": 0}, "on_each_pair's_order": {"agree": 0, "disagree": 0, "too_close_to_tell": 1}, "mean_difference": -1.95, "mean_absolute_difference_as_percent_of_the_mean_size": 1.3, "mean_absolute_difference_in_changes_between_members_as_percent_of_their_mean_size": null}, "PBE0-D4 against rev-vdW-DF2": {"on_each_member's_sign": {"agree": 2, "disagree": 0}, "on_each_pair's_order": {"agree": 0, "disagree": 0, "too_close_to_tell": 1}, "mean_difference": -21.8, "mean_absolute_difference_as_percent_of_the_mean_size": 14.7, "mean_absolute_difference_in_changes_between_members_as_percent_of_their_mean_size": null}}}]}